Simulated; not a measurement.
{"title": "H₂Se(g) → SeH* + H*, at the two atoms of one dimer (bare In and bare P) on InP(001)-2×4 with mixed dimers", "sort": "dissociative adsorption", "process": "epitaxy on InP from the vapour, or its doping, pretreatment or contamination", "equation": "H₂Se(g) → SeH* + H*", "surface": "InP(001)-2×4 with mixed dimers: one In–P dimer on a whole layer of paired In atoms. It is clean. The site is the two atoms of one dimer (In and P), which are bare. In the equation, * marks a group on the surface.", "molecules": ["hydrogen selenide"], "series": [{"series": "dissociative adsorption, as the reaction changes (crystal: InP; face: (001)-2×4 with mixed dimers; cover of the other sites: none; at the two atoms of one dimer (bare In and bare P))", "what_changes": "the reaction", "here": "H₂Se(g) → SeH* + H*"}, {"series": "dissociative adsorption, as the face changes (reaction: H₂Se(g) → SeH* + H*; crystal: InP; cover of the other sites: none)", "what_changes": "the face", "here": "(001)-2×4 with mixed dimers, at the two atoms of one dimer (bare In and bare P)"}], "method": {"slab": "The slab has 7 atomic layers, and was built at the bulk's r²SCAN+rVV10 lattice constants. Its lowest two layers are held, as is the underside's ending of H on three dangling bonds in four. The top's reconstruction and cover were chosen, and weren't tested against others. For this record DFT relaxed all but the 56 held atoms of the slab's 124 (In₅₀P₅₀H₂₄), in a periodic cell of 16.65 by 16.65 Å at 90° (2.77 nm²) that is 25 Å high. Any DFT that went into making the slab beforehand, as for its lattice constants, was done in our DFT code, another plane-wave PAW code.", "dft": "Plane-wave PAW DFT in VASP 6.6.1, with a cutoff of 500 eV, the single k-point (0.25, 0.25), Gaussian smearing of 0.02 eV and a dipole correction. Each gas is one molecule in a box, at the same cutoff. The PAW datasets are VASP's H_GW, In_d, P_h and Se_GW, whose projectors are applied in real space on slabs. Structures were converged on r²SCAN+rVV10's own forces, to 0.03 eV/Å unless a doubt says otherwise, by our optimiser, in which a learned potential only chooses the next point. Each energy is then a single point from a fresh start, with its total moment held at a whole number. Where a closed shell on a slab had orbitals that polarise easily, or a narrow gap, a start with opposed moments was tried too, and a triplet if that won, if the gap was narrow or, in r²SCAN+rVV10, if one atom had filled and empty levels close together. A molecule with a small gap was tried at other total moments. Other methods began from r²SCAN+rVV10's moments, and on a slab kept an open shell's total. The lowest state is given, and that search can miss a lower one. The values in HSE06-D3(BJ), rev-vdW-DF2 and RPBE are such single points on r²SCAN+rVV10's structures, and not those methods' own minima or saddles. RPBE has no dispersion term, so can put a state that dispersion binds, as it does a large adsorbed molecule, far too high. Short launches in RPBE start each run, seed its spins, and print the charges of r²SCAN+rVV10's orbitals, which they then hold still. Their energies and forces, of which VASP can warn, aren't used.", "search": "Paths were searched with the potential PET-MAD (PET-MAD-S 1.6, learned from r²SCAN without spin), with D3(BJ) added. From 2 choices of reacting atoms it relaxed 99 poses with the bonds half made, tried to climb from 16 of them to saddles, and drove the bonds from 10 other starts, and found 14 paths, repeats included. The choices were of these sorts: SeH goes to the In atom and H to the P atom; SeH goes to the P atom and H to the In atom. One of the lowest paths was then tried in DFT. Each saddle has a negative curvature in DFT, and was followed down on both sides. A lower path, or another reaction altogether, may exist. Any barrier between the gas and the path's start wasn't searched for in DFT.", "zero_point_terms": "They are harmonic, from the vibrations of 9 atoms at and around the reacting bonds, with all the others held. Each is for r²SCAN+rVV10's own states, and needn't suit a method whose value is between others. DFT's are from central differences of 0.03 Å, which soften the turning of an X–H, so that a free H₂'s or HF's reads up to about 200i cm⁻¹. "}, "known_errors": ["This sort of step missed our check against measurements. Against 3 measured activation energies of hydrides' and HCl's sticking on Si(001) and Ge(001), with zero-point terms added and the lowest of our mechanisms for each, r²SCAN+rVV10 was off by 0.33 eV on average (98% of their mean size), and too low in each. On the same structures the error was 0.26 eV (77%) in HSE06-D3(BJ), 0.21 eV (62%) in rev-vdW-DF2, 0.19 eV (57%) in RPBE. An apparent activation energy of sticking is only a rough measure of the saddle's energy from the gas. These checks, and any counts of repeated searches, are from calculations in our DFT code, another code. On our DFT code's structures for 81 cases, VASP's barriers and energies differed from that code's by a mean 0.016 eV in r²SCAN+rVV10 (1.4% of their mean size), by 0.009 eV or less in HSE06-D3(BJ) and RPBE (under 1%), and by 0.031 eV in rev-vdW-DF2 (3%). In the 38 quickest of 64 cases that were repeated whole, r²SCAN+rVV10's values differed by a median 0.013 eV (1%). But three of those searches ended with another path or site, and had values up to fourfold, or 1.5 eV, apart.", "In 94 random steps of this kind, a second search with two to four times the tries found a path more than 0.1 eV lower, or one with no barrier, in 6, where barriers averaged 1.0 eV. Six slower ones hadn't ended, and neither search can find a mechanism that wasn't among its routes.", "In our DFT code, a finer k-mesh moved barriers and reaction energies by under 0.01 eV on average (under 1%), and by 0.17 eV at most.", "Energies are electronic ones, extrapolated to no smearing, with no zero-point, thermal or entropy terms and no spin–orbit coupling. They hold for this slab and coverage, and the slab's size wasn't varied for this case."], "reacting_bonds": {"site_and_mechanism": "SeH goes to the In atom and H to the P atom", "bonds_to_form": ["Se125–In2", "H126–P3"], "bonds_to_break": ["Se125–H126"]}, "outcome": "One saddle was found on the path.", "values": [{"quantity": "barrier", "definition": "The energy of the saddle less that of the adsorbed complex. The path itself starts 0.08 eV above the latter, and no barrier between those two was calculated.", "eV": {"r²SCAN+rVV10": 0.15, "HSE06-D3(BJ)": 0.23, "rev-vdW-DF2": 0.18, "RPBE": 0.03}, "agreement": "The slab's 3 methods with dispersion span 0.08 eV, or 53% of r²SCAN+rVV10's value.", "zero_point_term_to_add_eV": {"r²SCAN+rVV10": -0.07}}, {"quantity": "saddle's energy from the gas", "definition": "The energy of the saddle less that of the reactants apart. It's negative where the saddle lies below the gas's level.", "eV": {"r²SCAN+rVV10": -0.41, "HSE06-D3(BJ)": -0.42, "rev-vdW-DF2": -0.34, "RPBE": -0.03}, "agreement": "The slab's 3 methods with dispersion agree on the sign, and span 0.08 eV, or 20% of r²SCAN+rVV10's value.", "zero_point_term_to_add_eV": {"r²SCAN+rVV10": -0.02}}, {"quantity": "reverse barrier", "definition": "The energy of the saddle less that of the path's end.", "eV": {"r²SCAN+rVV10": 0.98, "HSE06-D3(BJ)": 1.05, "rev-vdW-DF2": 0.9, "RPBE": 0.97}, "agreement": "The slab's 3 methods with dispersion span 0.15 eV, or 15% of r²SCAN+rVV10's value.", "zero_point_term_to_add_eV": {"r²SCAN+rVV10": -0.08}}, {"quantity": "adsorption energy", "definition": "The energy of the adsorbed complex less that of the reactants apart. It's negative where the gas binds, before it reacts. Only places near the reacting sites were searched.", "eV": {"r²SCAN+rVV10": -0.56, "HSE06-D3(BJ)": -0.65, "rev-vdW-DF2": -0.52, "RPBE": -0.06}, "agreement": "The slab's 3 methods with dispersion agree on the sign, and span 0.13 eV, or 23% of r²SCAN+rVV10's value. RPBE, without dispersion, has the same sign as r²SCAN+rVV10.", "zero_point_term_to_add_eV": {"r²SCAN+rVV10": 0.04}}, {"quantity": "reaction energy", "definition": "The energy of the path's end less that of the reactants apart. It's negative where the step releases energy. The product is the minimum in which this path ends, and may not be the lowest.", "eV": {"r²SCAN+rVV10": -1.39, "HSE06-D3(BJ)": -1.47, "rev-vdW-DF2": -1.24, "RPBE": -1.0}, "agreement": "The slab's 3 methods with dispersion agree on the sign, and span 0.23 eV, or 17% of r²SCAN+rVV10's value. RPBE, without dispersion, has the same sign as r²SCAN+rVV10.", "zero_point_term_to_add_eV": {"r²SCAN+rVV10": 0.05}}], "rate_constants": {"about": "log₁₀ of rates in s⁻¹ over one saddle at one site, by harmonic transition-state theory. Each takes its method's energies, and r²SCAN+rVV10's quantum vibrations of the atoms that the zero-point terms cover, with those under 50 cm⁻¹ raised to that. The spread is that of the methods with dispersion. It isn't the whole error, since tunnelling, other paths, anharmonic motion and the other atoms' entropy are left out. None is given where a barrier is too low for the theory, or from a molecule that the method binds by under 3kT. They haven't been checked against measurements, and aren't rates of growth or etching.", "tables": [{"of": "From the gas over the saddle. It's for a free site and an ideal gas at 1 Torr, and holds while adsorbed molecules mostly desorb again. None is given where they would mostly fill the site.", "rates": [{"celsius": 400, "log10_per_second": {"r²SCAN+rVV10": null, "HSE06-D3(BJ)": null, "rev-vdW-DF2": 4.5, "RPBE": 2.2}}, {"celsius": 550, "log10_per_second": {"r²SCAN+rVV10": 4.5, "HSE06-D3(BJ)": 4.6, "rev-vdW-DF2": 4.1, "RPBE": 2.2}, "spread_in_decades": 0.5}, {"celsius": 700, "log10_per_second": {"r²SCAN+rVV10": 4.2, "HSE06-D3(BJ)": 4.3, "rev-vdW-DF2": 3.8, "RPBE": 2.2}, "spread_in_decades": 0.5}]}, {"of": "From the adsorbed complex over the saddle. The molecule can desorb instead, so this doesn't rank gases by how readily they react.", "rates": [{"celsius": 400, "log10_per_second": {"r²SCAN+rVV10": 11.0, "HSE06-D3(BJ)": 10.3, "rev-vdW-DF2": 10.7, "RPBE": null}, "spread_in_decades": 0.7}, {"celsius": 550, "log10_per_second": {"r²SCAN+rVV10": 11.1, "HSE06-D3(BJ)": 10.6, "rev-vdW-DF2": 10.9, "RPBE": null}, "spread_in_decades": 0.5}, {"celsius": 700, "log10_per_second": {"r²SCAN+rVV10": 11.2, "HSE06-D3(BJ)": 10.7, "rev-vdW-DF2": 11.0, "RPBE": null}, "spread_in_decades": 0.5}]}, {"of": "Backwards from the path's end over the saddle.", "rates": [{"celsius": 400, "log10_per_second": {"r²SCAN+rVV10": 5.4, "HSE06-D3(BJ)": 4.9, "rev-vdW-DF2": 6.1, "RPBE": 5.5}, "spread_in_decades": 1.2}, {"celsius": 550, "log10_per_second": {"r²SCAN+rVV10": 6.7, "HSE06-D3(BJ)": 6.3, "rev-vdW-DF2": 7.2, "RPBE": 6.7}, "spread_in_decades": 0.9}, {"celsius": 700, "log10_per_second": {"r²SCAN+rVV10": 7.6, "HSE06-D3(BJ)": 7.2, "rev-vdW-DF2": 8.0, "RPBE": 7.6}, "spread_in_decades": 0.8}]}]}, "notes": ["HSE06-D3(BJ)'s exact exchange is on VASP's coarser grid (PRECFOCK = Fast). "], "states": {"about": "All of these are r²SCAN+rVV10's, unless a key names another method. An atom's number is its place in the cell, and a bonded neighbour is any atom within about 1.3 times the sum of the covalent radii, which at a saddle can be a mere contact. Energies count from the surface before the step, with any arriving gas far away. An imaginary wavenumber is from DFT's curvature along a direction that the optimiser's model gave, so its size is roughly a lower limit. Stiff vibrations are the harmonic ones above 1300 cm⁻¹, of the atoms around the reacting bonds alone. A slab's gap and edges are those of the whole thin slab at its k-points, surface states and underside included, so they aren't the material's own. Those points omit Γ, so they can overstate even the slab's gap, and serve only to compare states. Where a molecule has no bound empty level, its LUMO is a state of its box. The dipole is the whole cell's, and is positive where its positive end is on top. Bader's charges are from VASP's smooth valence density, in basins that critic2 found, and in tests lay up to 0.23 e from those of our DFT code (about 6% of Si's, and 10% of H's). ", "in_order": [{"state": "the surface before the step", "is": "a minimum", "bonded_neighbours_Å": {"In2": "P3 2.56, In11 2.82, In10 2.82", "P3": "In14 2.56, In15 2.56, In2 2.56"}, "bader_charges_e": {"In2": 0.44, "P3": -0.8}, "gap_eV": {"r²SCAN+rVV10": 1.37, "HSE06-D3(BJ)": 1.68}, "band_edges_from_the_vacuum_eV": {"r²SCAN+rVV10": {"highest_filled": -4.67, "lowest_empty": -3.3}, "HSE06-D3(BJ)": {"highest_filled": -4.76, "lowest_empty": -3.08}}, "dipole_e_Å": 0.24}, {"state": "the arriving gas", "is": "a molecule of H₂Se", "lengths_Å": {"Se125–H126": 1.47}, "stiff_vibrations_per_cm": [2451, 2458], "bonded_neighbours_Å": {"Se125": "H126 1.47, H127 1.47", "H126": "Se125 1.47"}, "bader_charges_e": {"Se125": 0.13, "H126": -0.07}, "homo_lumo_gap_eV": {"r²SCAN+rVV10": 5.6, "HSE06-D3(BJ)": 5.86}}, {"state": "the adsorbed complex", "is": "a minimum off the path, the lowest that was found with the gas whole, which may lie at another site", "energy_eV": -0.56, "lengths_Å": {"Se125–H126": 1.48, "Se125–In13": 3.08, "Se125–P33": 3.75}, "stiff_vibrations_per_cm": [2337, 2409], "bonded_neighbours_Å": {"In13": "P29 2.65, P33 2.65, In14 3.04, Se125 3.08", "P33": "In17 2.56, In49 2.59, In50 2.60, In13 2.65", "Se125": "H127 1.47, H126 1.48, In13 3.08", "H126": "Se125 1.48"}, "bader_charges_e": {"In13": 0.53, "P33": -0.96, "Se125": 0.14, "H126": -0.02, "sum over the atoms from the gas": 0.06}, "gap_eV": {"r²SCAN+rVV10": 1.37, "HSE06-D3(BJ)": 1.69}, "dipole_e_Å": 0.39, "other_bonds_since_the_reactants": "In13–Se125 formed"}, {"state": "the path's start", "is": "a minimum", "energy_eV": -0.48, "lengths_Å": {"Se125–In2": 2.98, "H126–P3": 3.11, "Se125–H126": 1.47}}, {"state": "the saddle", "is": "a saddle", "energy_eV": -0.41, "lengths_Å": {"Se125–In2": 2.84, "H126–P3": 1.89, "Se125–H126": 1.67}, "angles_deg": {"H126–Se125–In2": 65, "Se125–H126–P3": 148}, "imaginary_wavenumber_per_cm": 263, "stiff_vibrations_per_cm": [2437], "bonded_neighbours_Å": {"In2": "P3 2.64, In11 2.81, In10 2.82, Se125 2.84", "P3": "In14 2.56, In15 2.56, In2 2.64", "Se125": "H127 1.47, H126 1.67, In2 2.84", "H126": "Se125 1.67"}, "bader_charges_e": {"In2": 0.49, "P3": -0.82, "Se125": -0.12, "H126": 0.1, "sum over the atoms from the gas": -0.08}, "gap_eV": {"r²SCAN+rVV10": 1.38, "HSE06-D3(BJ)": 1.71}, "dipole_e_Å": 0.29}, {"state": "the path's end", "is": "a minimum", "energy_eV": -1.39, "lengths_Å": {"Se125–In2": 2.56, "H126–P3": 1.42, "Se125–H126": 4.0}, "stiff_vibrations_per_cm": [2401, 2427], "bonded_neighbours_Å": {"In2": "Se125 2.56, P3 2.73, In11 2.83, In10 2.83", "P3": "H126 1.42, In15 2.59, In14 2.60, In2 2.73", "Se125": "H127 1.47, In2 2.56", "H126": "P3 1.42"}, "bader_charges_e": {"In2": 0.58, "P3": -0.17, "Se125": -0.35, "H126": -0.43, "sum over the atoms from the gas": -0.86}, "gap_eV": {"r²SCAN+rVV10": 1.34, "HSE06-D3(BJ)": 1.68}, "dipole_e_Å": -0.14}]}, "structures": {"about": "Positions in Å of the reacting groups and the atoms that hold them, with the vacuum along +z. The slab is periodic in its plane, so two bonded atoms may be printed a cell apart. The minima and saddles are r²SCAN+rVV10's.", "the path's start": "In2 8.39 7.37 15.62; P3 8.39 9.95 15.84; In10 6.07 6.28 14.44; In11 10.72 6.31 14.43; In14 6.48 10.34 14.18; In15 10.30 10.31 14.17; Se125 8.37 7.03 18.59; H126 8.36 8.51 18.59; H127 9.84 7.03 18.69", "the saddle": "In2 8.39 7.26 15.71; P3 8.39 9.89 15.72; In10 6.07 6.27 14.45; In11 10.71 6.30 14.44; In14 6.40 10.34 14.16; In15 10.37 10.32 14.16; Se125 8.37 7.88 18.49; H126 8.36 9.21 17.48; H127 9.83 7.94 18.52", "the path's end": "In2 8.40 7.05 16.07; P3 8.39 9.72 15.51; In10 6.17 6.28 14.49; In11 10.62 6.31 14.47; In14 6.28 10.35 14.13; In15 10.49 10.33 14.12; Se125 8.32 6.97 18.63; H126 8.41 10.48 16.71; H127 9.76 7.21 18.72"}, "run_times": ["relaxations with the learned potential PET-MAD and D3(BJ) (124 atoms): 44 s on 8 vCPUs (AMD EPYC).", "search for the step's paths with the learned potential PET-MAD and D3(BJ) (127 atoms): 2,954 s on 16 vCPUs (AMD EPYC).", "r²SCAN+rVV10 relaxation in VASP, with the learned potential PET-MAD choosing the steps, 4 runs (124 to 127 atoms): 1,404 to 6,297 s each on 32 vCPUs (AMD EPYC, Intel Xeon).", "r²SCAN+rVV10 single point in VASP, after a rough start in RPBE, 7 runs (124 to 127 atoms): 712 to 4,315 s each on 32 vCPUs (AMD EPYC, Intel Xeon).", "r²SCAN+rVV10 relaxation of a molecule in VASP, with the learned potential PET-MAD choosing the steps (3 atoms): 153 s on 8 vCPUs (AMD EPYC).", "r²SCAN+rVV10 single point of a molecule in VASP, after a rough start in RPBE (3 atoms): 116 s on 8 vCPUs (AMD EPYC).", "r²SCAN+rVV10 search for saddles and their ends in VASP, with the learned potential PET-MAD choosing the steps (127 atoms): 10,540 s on 32 vCPUs (AMD EPYC).", "rev-vdW-DF2 single point of a molecule in VASP, after a rough start in RPBE (3 atoms): 42 s on 8 vCPUs (AMD EPYC).", "RPBE single point of a molecule in VASP, after a rough start in RPBE (3 atoms): 20 s on 8 vCPUs (AMD EPYC).", "HSE06-D3(BJ) single point of a molecule in VASP, after a rough start in RPBE (3 atoms): 28 s on 8 vCPUs (AMD EPYC).", "rev-vdW-DF2 single point in VASP, after a rough start in RPBE, 4 runs (124 to 127 atoms): 562 to 1,032 s each on 32 vCPUs (AMD EPYC, Intel Xeon).", "RPBE single point in VASP, after a rough start in RPBE, 4 runs (124 to 127 atoms): 344 to 745 s each on 32 vCPUs (AMD EPYC, Intel Xeon).", "HSE06-D3(BJ) single point in VASP, after a rough start in RPBE, 4 runs (124 to 127 atoms): 4,652 to 17,429 s each on 32 vCPUs (AMD EPYC, Intel Xeon).", "r²SCAN+rVV10 force constants by finite differences in VASP, 4 runs (124 to 127 atoms): 13,659 to 18,851 s each on 32 vCPUs (AMD EPYC, Intel Xeon).", "r²SCAN+rVV10 force constants by finite differences in VASP (3 atoms): 504 s on 8 vCPUs (AMD EPYC)."]}